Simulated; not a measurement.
{"formula": "ScVO2(SeO3)2", "space_group": "P2_1/c", "property": "point defect", "of": {"defect": "interstitial H"}, "method": {"name": "HSE06 supercell at one k-point, with the atoms held where r²SCAN left them after a search in PBEsol, and corrected for its size", "program": "VASP 6.6.1, with our DFT code for the band gap and the permittivities, and pydefect 0.10.1 for the correction"}, "notes": ["Charges from +1 to −1 were calculated, in a supercell of 96 atoms whose images lie 9.2 Å apart. There, at one mean-value k-point, away from Γ, VASP relaxed eleven defect structures with PBEsol, and then, with r²SCAN, the best at each charge that the defect held. A relaxation stops, often at its first step in the second functional, once it is predicted to gain under 4 meV more in the first or 8 meV in the second, and that gain is counted. One that runs out of steps may have up to 50 meV left. The size correction (after Kumagai and Oba) uses a static permittivity of 7.0 to 10.4 by axis.", "Only its likeliest places were calculated, so a lower one may have been missed. Only the nearest neighbours are listed, so longer bonds may be left out.", "In such a compound of V, HSE06's gap may be too wide as well as too narrow, and the levels' depths err with it.", "The remaining notes are on the crystal's structure and ground state.", "A real form can lie above another if it is made at high pressure or temperature. DFT can also misrank two forms, as r²SCAN puts rutile above anatase, and hcp Co above bcc.", "In our tests on thirteen oxides of pentavalent V, the gap in r²SCAN was from 13% narrower than the measured one to 30% wider, and more often wider."], "caution": "Some of these results are doubtful; see the notes after them.", "values": {"host_band_gap_eV": 3.96, "stable_charges": [1, 0], "transition_levels": [{"charges": "+1/0", "above_valence_band_eV": 1.52, "below_conduction_band_eV": 2.43}]}, "structure": {"cell": {"a": 6.621, "b": 15.919, "c": 6.683, "beta": 92.87}, "sites": [["Sc", "4e", 0.0584, 0.1983, 0.3555], ["V", "4e", 0.3314, 0.0166, 0.3152], ["Se", "4e", 0.0417, 0.1049, 0.851], ["Se", "4e", 0.4338, 0.684, 0.9731], ["O", "4e", 0.0247, 0.1766, 0.0361], ["O", "4e", 0.07, 0.1818, 0.6776], ["O", "4e", 0.1205, 0.0688, 0.3676], ["O", "4e", 0.2088, 0.5809, 0.6926], ["O", "4e", 0.2511, 0.6836, 0.1374], ["O", "4e", 0.37, 0.2177, 0.3828], ["O", "4e", 0.4242, 0.0618, 0.1301], ["O", "4e", 0.4956, 0.5723, 0.9694]], "relaxed_in": "r²SCAN", "starting_structure": "a measured one from the Crystallography Open Database"}, "ground_state": {"method": "r²SCAN", "program": "our DFT code", "energy_above_hull_meV_per_atom": 7, "magnetic_order": "none"}, "notes_on_the_results": {"notes": ["VASP then ran HSE06 on two of the defect's structures and on the perfect cell, with the atoms held. Those are the states that were stable in r²SCAN or might become so, and the hybrid hasn't tested any other charge. The valence-band top is the perfect cell's highest level, moved by r²SCAN's step from its k-point to the true top, and the gap of 4.0 eV is HSE06's by our DFT code.", "As the Fermi level rises through the gap, the defect's charge goes from +1 to 0. (+1/0) lies 1.52 eV above the valence-band top and 2.43 eV below the conduction-band bottom. No negative state was found to be stable in the gap.", "Counting from the valence-band top, the study from r²SCAN's energies, in the same gap, has (+1/0) at 2.04 eV.", "At a charge of +1, it has 1 O at 1.01 Å. At a charge of 0, with one unpaired electron and 88% of the atoms' spin on one V, it has 1 O at 0.97 Å.", "At a charge of 0, HSE06 leaves a force of 0.8 eV/Å, net of any in the perfect cell, on an atom, so that state might gain up to some tenths of an eV by relaxing.", "The remaining notes are on the crystal's structure and ground state.", "The crystal lies 7 meV per atom above another structure of this formula, a measured one (COD 4336278) in space group P2_1/c too but with its atoms arranged differently."], "on_the_method": {"known_error": "This sort of defect wasn't checked systematically, but donors' levels deeper than 0.1 eV were 0.3 eV from measured ones on average, and anion vacancies' 0.5 eV."}}, "run_times": {"this_property": ["Our DFT code, r²SCAN single point (48 atoms, 16 k-points): 14 s on 16 vCPUs (AMD EPYC).", "Our DFT code, HSE06 single point with band energies (48 atoms, 16 k-points, bands at 1 k-point): 7.8 min on 32 vCPUs (AMD EPYC).", "Our DFT code, r²SCAN single point with band energies (48 atoms, 30 k-points, bands at 4 k-points): 20 s on 16 vCPUs (AMD EPYC).", "Our DFT code, r²SCAN DFPT Γ-point phonons, permittivity and Born charges with their ground state (48 atoms, 24 k-points, further k-points of its own for the field's response): 5.2 min on 16 vCPUs (AMD EPYC).", "pydefect, finite-size charge corrections, 12 runs: 3 to 4 s each on 4 vCPUs, summing to 39 s.", "Its runs, timed or not, include those on the perfect crystal, and the semilocal search for the defect's structures."]}}